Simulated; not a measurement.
{"formula": "MnAlGe", "space_group": "Cm", "property": "relaxed structure and formation energy", "method": {"name": "r²SCAN", "program": "dft", "known_error": "On magnetic metals in our tests, it missed measured formation enthalpies by 0.08 eV per atom and volumes by 2% on average. Its competing phases and elements may have used one too. Put on one zero, their energies agreed within 0.13 meV per atom in nine of ten, but about one magnetic run in fifty ended in another state."}, "notes": ["A learned potential took the relaxation's first steps, and DFT finished it. No distortion of lower symmetry was looked for, except any that an order of spins or orbitals brings, so the crystal may be unstable against one.", "The hull is built from a list of measured and predicted phases of these elements, in the same method. Most of those were relaxed by a learned potential and then loosely by DFT, which in a few left the potential's cell as it was.", "In our tests the cohesive energies of 22 transition metals missed by 0.4 eV per atom on average, and a compound carries its elements' errors in proportion.", "The states at the Fermi level are averaged over about 0.1 eV.", "The crystal's structure is within 0.1 Å of space group Imm2.", "The formation energy is relative to antiferromagnetic δ-Mn (lower in r²SCAN than its usual form), fcc Al and diamond Ge.", "r²SCAN can give a metal moments that are too large, or that the real one lacks, and can choose the wrong order."], "structure": {"cell": {"a": 8.858, "b": 3.008, "c": 3.466, "beta": 112.6}, "sites": [["Mn", "2a", 0, 0, 0], ["Al", "2a", 0.3338, 0, 0.3321], ["Ge", "2a", 0.659, 0, 0.6604]], "relaxed_in": "r²SCAN", "before_relaxation": {"source": "a guess, made by putting other elements into another crystal's structure, and relaxing or resizing it with learned potentials", "space_group": "I4mm", "cell": {"a": 3.113, "c": 7.971}, "sites": [["Mn", "2a", 0, 0, 0], ["Al", "2a", 0, 0, 0.3339], ["Ge", "2a", 0, 0, 0.6518]]}}, "values": {"formation_energy_eV_per_atom": -0.07, "energy_above_hull_meV_per_atom": 146, "cohesive_energy_eV_per_atom": 3.64, "band_gap_eV": 0.0, "states_at_fermi_level_per_eV_per_atom": 0.29, "unenhanced_sommerfeld_coefficient_mJ_per_K2_per_mol_of_atoms": 0.68, "density_g_per_cm3": 6.02, "volume_Å3_per_atom": 14.21, "magnetic_order": "antiferromagnetic", "kind_of_order_is_decided_in_this_method": true, "net_moment_μB_per_formula_unit": 0.0, "dimensions_of_bonding": 3, "is_polar": true, "nearest_neighbours_Å": {"Mn–Ge": 2.63, "Mn–Al": 2.66}, "neighbours": {"Mn": "5 Ge (2 at 2.63, 2 at 2.65 and 1 at 2.79 Å), 5 Al (2 at 2.66, 2 at 2.68 and 1 at 2.73 Å) and 2 Mn at 3.01 Å [cuboctahedron]", "Al": "5 Mn (2 at 2.66, 2 at 2.68 and 1 at 2.73 Å), 5 Ge (1 at 2.66 and 4 at 2.70 Å) and 2 Al at 3.01 Å [cuboctahedron]", "Ge": "5 Mn (2 at 2.63, 2 at 2.65 and 1 at 2.79 Å), 5 Al (1 at 2.66 and 4 at 2.70 Å) and 2 Ge at 3.01 Å [cuboctahedron]"}, "lowest_mixture_of_other_formulas": [{"formula": "MnAl", "space_group": "P4/mmm", "share_of_atoms": 0.667, "formation_energy_eV_per_atom": -0.324, "structure_is_from": "the Materials Project"}, {"formula": "Ge", "share_of_atoms": 0.333}], "energy_above_that_mixture_meV_per_atom": 146}, "measured": ["Measured on MnAlGe (P4/nmm): band gap 0 eV (metallic, no gap).", "Measured on MnAlGe (tetragonal, P4/nmm): density 5.65 g/cm³.", "Measured on MnAlGe (Cu2Sb type, P4/nmm): saturation moment per atom 0.567 μB.", "Measured on MnAlGe (Cu2Sb type, P4/nmm): saturation moment per atom 0.567 μB (spontaneous moment).", "Measured on MnAlGe (P4/nmm): volume 15.15 Å³/atom (diffraction)."], "notes_on_the_results": {"notes": ["The crystal's relaxation began in space group I4mm with 3 atoms in the primitive cell, and didn't keep that symmetry.", "Another structure of this formula, a measured one (COD 9008318) in space group P4/nmm, lies 126 meV per atom below the crystal. That structure has a formation energy of −0.196 eV per atom and 14.9 Å³ per atom, and is listed with 6 atoms in its primitive cell. On its own mesh of k-points, that structure's gap is zero in r²SCAN.", "Its electrons could fill whole bands, but these overlap the next by at least 1.78 eV."]}, "run_times": {"relaxation_and_ground_state": ["The learned potential PET-OMat, first guess at the structure, which DFT may not use (3 atoms): 9 s on 4 vCPUs (Intel Xeon).", "r²SCAN single point, 19 runs: from 7 s (3 atoms, 200 k-points, spin-polarised) to 22 s (6 atoms, 576 k-points, spin-polarised, light settings) on 4 vCPUs (AMD EPYC), summing to 3.8 min.", "r²SCAN single point, 4 runs (spin-polarised): from 8 s (6 atoms, 576 k-points, light settings) to 11 s (6 atoms, 1,152 k-points) on 16 vCPUs (AMD EPYC), summing to 37 s.", "r²SCAN relaxation, 4 runs: from 12 s (3 atoms, 864 k-points, 6 steps) to 27 s (6 atoms, 432 k-points, spin-polarised, 7 steps) on 4 vCPUs (AMD EPYC), summing to 72 s.", "r²SCAN relaxation, 7 runs (spin-polarised): from 9 s (6 atoms, 480 k-points, 2 steps) to 28 s (6 atoms, 1,152 k-points, 7 steps) on 16 vCPUs (AMD EPYC), summing to 1.9 min.", "r²SCAN single point with band energies (6 atoms, 1,152 k-points, bands at 777 k-points, spin-polarised): 30 s on 16 vCPUs (AMD EPYC).", "Together these used 70 vCPU-minutes."]}}